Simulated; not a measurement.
{"formula": "RbHS2O7", "space_group": "P2_1/c", "property": "orbital make-up of the electronic states", "method": {"name": "r²SCAN, with Löwdin's projections of the states", "program": "our DFT code", "known_error": "In our tests on 61 crystals, our DFT code and VASP agreed within 0.05 eV on a centre and 1 point on a share nine times in ten, but another choice of orbitals often changes a share by 10 to 60% of itself, and typically moves a centre by 0.1 eV, or by 0.3 for an early metal's d and 0.7 for a metal's p."}, "notes": ["Our DFT code projects the states on free atoms' orbitals, made orthogonal by Löwdin's method, and our own script averages over energy, so counts and shares are approximate.", "A shell's centre is the mean energy of the middle 80% of its filled states, over all its element's atoms, and its marks are the means around their 10% and 90% points. Its count includes its share of the bonds, so a formally empty shell has one too.", "Energies are from the valence-band top, and states are counted down to −12 eV, or −17 for Rb 4p. A shell may have gaps between its marks, so its centre is a mean and needn't be a level. Weight in a distant band can pull a mark far out, and the centre too.", "The shares of the highest filled and the lowest empty state are means over any states that are degenerate with them. Those within 0.3 eV can differ, since a flatter band nearby can outweigh that state.", "These states are calculated without spin–orbit coupling, which would split Rb 4p.", "The remaining notes are on the crystal's structure and ground state.", "The gap in r²SCAN is typically 20 to 30% too narrow, by our tests."], "caution": "Some of these results are doubtful; see the notes after them.", "values": {"filled_shells": {"Rb 4p": {"electrons_per_atom": 6.0, "centre_eV": -7.54, "lower_mark_eV": -7.8, "upper_mark_eV": -6.7}, "H 1s": {"electrons_per_atom": 0.4, "centre_eV": -8.73, "lower_mark_eV": -10.8, "upper_mark_eV": -4.1}, "S 3p": {"electrons_per_atom": 1.4, "centre_eV": -6.33, "lower_mark_eV": -10.5, "upper_mark_eV": -3.2}, "O 2p": {"electrons_per_atom": 4.8, "centre_eV": -2.87, "lower_mark_eV": -7.2, "upper_mark_eV": -0.6}}, "shares_within_0.3_eV_of_the_valence_band_top_percent": {"O 2p": 99, "the rest": 1}, "shares_within_0.3_eV_of_the_conduction_band_bottom_percent": {"O 2p": 16, "S 3p": 4, "H 1s": 3, "the rest": 77}, "shares_of_the_highest_filled_state_percent": {"O 2p": 99, "the rest": 1}, "shares_of_the_lowest_empty_state_percent": {"O 2p": 13, "S 3p": 3, "H 1s": 3, "the rest": 82}}, "structure": {"cell": {"a": 7.316, "b": 10.857, "c": 8.614, "beta": 106.52}, "sites": [["Rb", "4e", 0.1563, 0.1997, 0.0336], ["H", "4e", 0.393, 0.5522, 0.2067], ["S", "4e", 0.1795, 0.5568, 0.8912], ["S", "4e", 0.4163, 0.5947, 0.679], ["O", "4e", 0.0205, 0.6253, 0.7928], ["O", "4e", 0.1877, 0.0718, 0.3543], ["O", "4e", 0.2258, 0.5878, 0.0619], ["O", "4e", 0.2424, 0.5925, 0.5509], ["O", "4e", 0.3747, 0.6197, 0.8479], ["O", "4e", 0.4377, 0.1815, 0.823], ["O", "4e", 0.4935, 0.0383, 0.1941]], "relaxed_in": "r²SCAN", "starting_structure": "a calculated one from the Materials Project"}, "ground_state": {"method": "r²SCAN", "program": "our DFT code", "energy_above_hull_meV_per_atom": 0, "magnetic_order": "none"}, "notes_on_the_results": {"notes": ["What a shell has below the lowest energy that is counted, as in the 2s bands of N, O and F, is left out, so its count can be short. That limit may run through a band here, so the marks and centres of H 1s and S 3p may depend on it.", "The highest energy at which Rb 4p holds most of the states is −7.15 eV, with no empty range between that and the next filled states.", "The rest of the states lies in shells that aren't named, such as most elements' outer s, or in no orbital, as between the atoms. At the conduction-band bottom it is so large that the named shells are a poor description. Most metals' empty p shells aren't projected on, so their neighbours' counts and shares take in part of that weight."]}, "run_times": {"this_property": ["Our DFT code, r²SCAN single point with density of states (44 atoms, 36 k-points, 280-point k-mesh for the density of states): 69 s on 16 vCPUs (AMD EPYC)."]}}